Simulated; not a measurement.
{"formula": "NaCrW2O8", "space_group": "P2/c", "property": "relaxed structure and formation energy", "method": {"name": "r²SCAN+U (U = 1 eV on Cr and 3 eV on W)", "program": "dft", "known_error": "On oxides and halides with a U in our tests, it missed measured formation enthalpies by 0.03 eV per atom and volumes by 1% on average. Its competing phases and elements may have used any of our builds. Put on one zero, their energies agreed within 0.13 meV per atom in nine of ten, but about one magnetic run in fifty ended in another state."}, "notes": ["A learned potential took the relaxation's first steps, and DFT finished it. No distortion of lower symmetry was looked for, except any that an order of spins or orbitals brings, so the crystal may be unstable against one.", "The values with spin–orbit coupling rest on a further run, with no atom moved and the spins started along c. All the others leave it out.", "The hull is built from a list of measured and predicted phases of these elements, in the same method. Most of those were relaxed by a learned potential and then loosely by DFT, which in a few left the potential's cell as it was.", "The energies of the metals with a U, and of O₂, F₂ and Cl₂, each have a shift that is fitted to measured formation enthalpies.", "A label such as O1 counts that element's sites, in the structure's order.", "The formation energy is relative to bcc Na, Cr's fitted energy, W's fitted energy and O₂'s fitted energy.", "Our list of phases has no other structure of this formula, so none was compared.", "Its gap is called direct or indirect in the zone of the magnetic cell, which is twice as large as the crystal's primitive cell and folds its bands.", "The formation energy isn't corrected for spin–orbit coupling.", "In our tests on oxides, the gap in r²SCAN with a U missed measured ones by 0.5 eV on average, and was about as often too wide as too narrow.", "r²SCAN+U can choose the wrong magnetic order, or give one to a crystal that really has none."], "structure": {"cell": {"a": 9.808, "b": 5.733, "c": 4.949, "beta": 90.12}, "sites": [["Na", "2e", 0, 0.1916, 0.25], ["Cr", "2f", 0.5, 0.1481, 0.25], ["W", "4g", 0.2646, 0.3179, 0.7361], ["O", "4g", 0.1465, 0.1202, 0.6168], ["O", "4g", 0.1714, 0.4117, 0.0474], ["O", "4g", 0.3771, 0.3742, 0.4216], ["O", "4g", 0.3917, 0.1209, 0.9103]], "relaxed_in": "r²SCAN+U (U = 1 eV on Cr and 3 eV on W)", "before_relaxation": {"source": "a calculated one from the Materials Project", "space_group": "P2/c", "cell": {"a": 9.98, "b": 5.806, "c": 5.084, "beta": 90.85}, "sites": [["Na", "2e", 0, 0.1868, 0.25], ["Cr", "2f", 0.5, 0.1478, 0.25], ["W", "4g", 0.2662, 0.3253, 0.7368], ["O", "4g", 0.1469, 0.1239, 0.6196], ["O", "4g", 0.172, 0.4085, 0.0501], ["O", "4g", 0.3765, 0.3759, 0.4204], ["O", "4g", 0.3931, 0.1211, 0.9089]]}}, "values": {"formation_energy_eV_per_atom": -2.282, "energy_above_hull_meV_per_atom": 0, "band_gap_eV": 2.41, "gap_is_direct": false, "least_direct_gap_eV": 2.43, "density_g_per_cm3": 6.81, "volume_Å3_per_atom": 11.59, "magnetic_order": "antiferromagnetic", "kind_of_order_is_decided_in_this_method": true, "net_moment_μB_per_formula_unit": 0.0, "band_gap_with_spin_orbit_eV": 2.4, "dimensions_of_bonding": 3, "is_polar": false, "nearest_neighbours_Å": {"W–O": 1.72, "Cr–O": 1.96, "Na–O": 2.33}, "neighbours": {"Na": "6 O (2 at 2.33, 2 at 2.35 and 2 at 2.39 Å) [NaO₆ octahedron, angles 73 to 114°; 2 more O at 3.19 Å]", "Cr": "6 O (2 at 1.96, 2 at 1.99 and 2 at 2.03 Å) [CrO₆ octahedron, angles 81 to 97°]", "W": "6 O (5 at 1.72 to 2.03 and 1 at 2.27 Å) [WO₆ octahedron, uneven bonds, angles 71 to 103°]", "O1": "1 W at 1.72 Å and 2 Na at 2.35 and 2.39 Å", "O2": "2 W at 1.87 and 2.03 Å (112° apart) and 1 Na at 2.33 Å", "O3": "2 W at 1.94 and 2.27 Å and 1 Cr at 1.96 Å", "O4": "1 W at 1.89 Å and 2 Cr at 1.99 and 2.03 Å"}, "shortest_distances_of_other_pairs_Å": {"Cr–Cr": 3.0, "W–W": 3.24, "Na–Na": 3.31, "Cr–W": 3.48, "Na–W": 3.61}, "lowest_mixture_of_other_formulas": [{"formula": "Na2W4O13", "space_group": "P-1", "share_of_atoms": 0.396, "formation_energy_eV_per_atom": -2.241, "structure_is_from": "the Materials Project"}, {"formula": "Cr2WO6", "space_group": "P4_2/mnm", "share_of_atoms": 0.375, "formation_energy_eV_per_atom": -2.315, "structure_is_from": "the Materials Project"}, {"formula": "Na2W2O7", "space_group": "P-1", "share_of_atoms": 0.229, "formation_energy_eV_per_atom": -2.264, "structure_is_by_analogy": true}], "energy_above_that_mixture_meV_per_atom": -8}, "notes_on_the_results": {"notes": ["Through its 6 O, Na shares edges with 2 Na, and corners with 8 W. Through its 6 O, Cr shares edges with 2 Cr, and corners with 8 W. Through its 6 O, W shares edges with 2 W, and corners with 4 Na and 4 Cr.", "The Na₂W₂O₇ in the mixture lies 5 meV per atom below a measured form, which is in space group Cmce (COD 2106575).", "The relaxed crystal is itself among the listed phases, one from the Materials Project, and the Materials Project or the COD lists a sample in its space group.", "Occupations of the d shells' natural orbitals, out of 1 for each spin, with U = 1 eV on Cr and 3 eV on W: Cr, majority 0.98 × 3, 0.29 × 2 and minority 0.23 × 2, 0.09, 0.08 × 2; W, 0.40, 0.38, 0.36, 0.35, 0.30 in both spins."]}, "run_times": {"relaxation_and_ground_state": ["The learned potential PET-OMat, first guess at the structure, which DFT may not use (24 atoms): 11 s on 4 vCPUs (Intel Xeon).", "r²SCAN+U single point, 8 runs (24 atoms): from 12 s (36 k-points, light settings) to 31 s (36 k-points, spin-polarised) on 4 vCPUs, summing to 2.8 min.", "r²SCAN+U single point, 13 runs (spin-polarised): from 7 s (24 atoms, 40 k-points, light settings) to 34 s (48 atoms, 64 k-points) on 16 vCPUs (AMD EPYC), summing to 3.9 min.", "r²SCAN+U relaxation, 2 runs (spin-polarised, 7 steps): 21 s (24 atoms, 36 k-points) and 32 s (48 atoms, 20 k-points) on 16 vCPUs.", "r²SCAN+U single point with band energies, 3 runs (48 atoms, spin-polarised): from 21 s (12 k-points, bands at 15 k-points) to 94 s (64 k-points, bands at 75 k-points) on 16 vCPUs (AMD EPYC), summing to 2.8 min.", "r²SCAN+U+SOC single point with band energies (48 atoms, 12 k-points, bands at 15 k-points): 11 min on 16 vCPUs (AMD EPYC).", "Together these used 5.0 vCPU-hours."]}}